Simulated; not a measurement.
{"formula": "Sr2MnNbO6", "space_group": "I4/mmm", "property": "phonon spectrum", "method": {"name": "harmonic phonons by finite displacements in r²SCAN+U", "program": "Our DFT code for the forces and phonopy 4.13 for the interpolation, with our own scripts for the force constants and sums", "known_error": "In our tests of r²SCAN, 11 of 136 crystals with a measured structure had an imaginary mode, and in 7 crystals whose lowest mode was at 20i to 73i cm⁻¹, VASP's lay within 9 cm⁻¹ of it."}, "notes": ["The force constants are from frozen waves at 5 distinct wavevectors, on a superlattice that is at least 11 Å across.", "Its magnetic state has less symmetry than its space group, as has any distortion that comes with it, which can split modes, and where it makes two kinds of one named point, the softer is listed.", "The LO–TO splitting is from Born charges and ε∞ found by perturbation theory in our DFT code with PBEsol+U, on the crystal as relaxed in PBEsol+U, with a U of 3.9 eV on Mn, so the longitudinal modes and the highest frequency are less sure than the rest.", "The zone's boundary is listed only where a wave doubles the cell.", "The dispersion's lines are in the reciprocal axes of the conventional cell, and run from Γ up to the wave that doubles the primitive cell. A point with * is interpolated, which is least sure for the lowest branches, and can make a real mode imaginary. At ζ = 0 the longitudinal modes have their shift for that direction. The moments make some equivalent directions unlike. Each line is only one of those, and its indices don't say which.", "A negative frequency is an imaginary one.", "Wavevectors q are in the reciprocal axes of the conventional cell.", "The remaining notes are on the crystal's structure and ground state.", "In our tests on oxides, the gap in r²SCAN with a U missed measured ones by 0.5 eV on average, and was about as often too wide as too narrow.", "r²SCAN+U can choose the wrong magnetic order, or give one to a crystal that really has none."], "caution": "Some of these results are doubtful; see the notes after them.", "structure": {"cell": {"a": 5.506, "c": 8.3}, "sites": [["Sr", "4d", 0, 0.5, 0.25], ["Mn", "2a", 0, 0, 0], ["Nb", "2b", 0, 0, 0.5], ["O", "4e", 0, 0, 0.2636], ["O", "8h", 0.2458, 0.2458, 0]], "relaxed_in": "r²SCAN+U (U = 1.7 eV on Mn)", "starting_structure": "a calculated one from the Materials Project"}, "values": {"has_imaginary_modes": true, "most_imaginary_frequency_cm-1": -126, "most_imaginary_at": "Γ", "highest_frequency_cm-1": 851, "optical_frequencies_at_gamma_cm-1": [-126, -116, -115, 103, 105, 117, 117, 125, 125, 198, 203, 223, 233, 287, 287, 328, 385, 385, 402, 402, 430, 527, 568, 571, 602, 603, 850], "frequencies_at_zone_boundary_cm-1": {"q = (0, 0, 1)": [-111, 89, 93, 93, 95, 95, 124, 124, 157, 187, 200, 223, 224, 235, 236, 252, 308, 308, 328, 329, 407, 407, 412, 449, 533, 587, 592, 592, 722, 838], "q = (1/2, 1/2, 0)": [-88, 73, 87, 91, 92, 94, 135, 148, 163, 174, 200, 222, 227, 257, 260, 263, 280, 301, 313, 333, 373, 432, 432, 478, 561, 565, 580, 591, 784, 804], "q = (1/2, 0, 1/2)": [79, 87, 93, 96, 105, 111, 113, 123, 126, 133, 146, 160, 227, 245, 265, 277, 299, 304, 343, 366, 375, 385, 430, 445, 463, 542, 602, 638, 795, 840]}, "dispersion_cm-1": {"(ζ, 0, 0)": {"ζ = 0": [-126, -116, -115, 0, 0, 0, 103, 105, 117, 125, 125, 145, 200, 223, 230, 233, 287, 328, 379, 385, 402, 402, 410, 430, 527, 568, 571, 602, 774, 850], "ζ = 1/2*": [84, 85, 90, 90, 96, 115, 115, 116, 125, 150, 158, 199, 216, 245, 247, 283, 284, 310, 329, 355, 377, 405, 428, 443, 462, 569, 576, 638, 798, 840], "ζ = 1": [-111, 89, 93, 93, 95, 95, 124, 124, 157, 187, 200, 223, 224, 235, 236, 252, 308, 308, 328, 329, 407, 407, 412, 449, 533, 587, 592, 592, 722, 838]}, "(ζ, ζ, 0)": {"ζ = 0": [-126, -116, -115, 0, 0, 0, 103, 105, 117, 125, 125, 145, 198, 223, 231, 233, 287, 328, 379, 385, 402, 402, 410, 430, 527, 568, 571, 603, 773, 850], "ζ = 1/4*": [-103, 74, 76, 93, 95, 110, 112, 120, 122, 126, 128, 199, 215, 234, 242, 242, 297, 306, 330, 361, 396, 417, 436, 438, 520, 565, 576, 596, 790, 841], "ζ = 1/2": [-88, 73, 87, 91, 92, 94, 135, 148, 163, 174, 200, 222, 227, 257, 260, 263, 280, 301, 313, 333, 373, 432, 432, 478, 561, 565, 580, 591, 784, 804]}, "(0, 0, ζ)": {"ζ = 0": [-126, -116, -115, 0, 0, 0, 105, 117, 117, 125, 125, 152, 198, 203, 223, 287, 287, 293, 385, 385, 402, 402, 421, 430, 527, 571, 602, 603, 718, 850], "ζ = 1/2*": [-119, 64, 64, 97, 98, 98, 110, 113, 113, 122, 122, 171, 233, 236, 238, 244, 291, 292, 359, 359, 409, 409, 417, 440, 530, 577, 597, 598, 723, 844], "ζ = 1": [-111, 89, 93, 93, 95, 95, 124, 124, 157, 187, 200, 223, 224, 235, 236, 252, 308, 308, 328, 329, 407, 407, 412, 449, 533, 587, 592, 592, 722, 838]}}, "density_of_states": {"bin_width_cm-1": 50, "percent_of_modes": [1, 14, 15, 8, 8, 8, 7, 8, 6, 4, 2, 6, 3, 0, 0, 3, 3, 0], "percent_imaginary": 1.9}, "mean_frequency_cm-1": null, "zero_point_energy_meV_per_atom": null, "vibrational_entropy_J_per_K_mol_atoms": null, "isochoric_heat_capacity_J_per_K_mol_atoms": null}, "ground_state": {"method": "r²SCAN+U", "program": "our DFT code", "energy_above_hull_meV_per_atom": 8, "magnetic_order": "antiferromagnetic"}, "notes_on_the_results": {"notes": ["There are imaginary modes at 4 of the 5 wavevectors that were calculated. The lowest calculated mode is 126i cm⁻¹ at Γ. It has 100% of its kinetic energy on O, and moves the atoms mostly perpendicular to c. O moves furthest. So the crystal would distort at 0 K, unless zero-point motion prevents it. Heat can make such a structure stable, which harmonic phonons can't show.", "The optical frequencies at Γ are without the shift of the longitudinal modes, which takes none above the highest.", "The sums over the modes don't count as values, since they need every mode to be real. With every imaginary mode, which is 1.9% of all, taken as a real one of the same size, the sums over the zone give a mean frequency of 307 cm⁻¹, a zero-point energy of 57.1 meV per atom, and at 298 K an entropy of 24.2 and a heat capacity of 20.2 J/(K·mol of atoms). The lowest gap in the spectrum runs from 638 to 718 cm⁻¹.", "The forces are those of its calculated antiferromagnetic order at 0 K.", "The remaining notes are on the crystal's structure and ground state.", "The crystal lies 8 meV per atom above another structure of this formula, one from the Materials Project in space group P2_1/m."]}, "run_times": {"this_property": ["Our DFT code, r²SCAN+U single point, 47 runs (spin-polarised): from 24 s (20 atoms, 256 k-points) to 3.8 min (40 atoms, 128 k-points) on 16 vCPUs, summing to 91 min.", "Our DFT code, PBEsol+U single point, 5 runs (20 atoms, spin-polarised): from 14 s (32 k-points) to 28 s (32 k-points, light settings) on 4 vCPUs (Intel Xeon), summing to 1.9 min.", "Our DFT code, PBEsol+U single point (20 atoms, 256 k-points, spin-polarised): 14 s on 16 vCPUs (Intel Xeon).", "Our DFT code, PBEsol+U search for the lowest filling of the orbitals, 2 runs (20 atoms, 16 k-points, spin-polarised, light settings): 12 to 24 s each on 4 vCPUs (Intel Xeon).", "Our DFT code, PBEsol+U relaxation (20 atoms, 72 k-points, spin-polarised, 6 steps): 15 s on 16 vCPUs (Intel Xeon).", "Our DFT code, PBEsol+U single point with band energies, 3 runs (20 atoms, 150 k-points, spin-polarised): from 14 s (bands at 7 k-points) to 71 s (bands at 110 k-points) on 16 vCPUs (Intel Xeon), summing to 1.7 min.", "Our DFT code, PBEsol+U DFPT permittivity and Born charges with their ground state (20 atoms, 96 k-points, further k-points of its own for the field's response, spin-polarised): 2.9 min on 16 vCPUs (Intel Xeon).", "phonopy, phonon spectrum and thermal properties from given force constants (10 atoms): 3 s on 4 vCPUs (Intel Xeon).", "phonopy, phonon density of states from given force constants (10 atoms): 2 s on 4 vCPUs (Intel Xeon).", "phonopy, phonon dispersion from given force constants (10 atoms): 1 s on 4 vCPUs (Intel Xeon).", "Together these used 26 vCPU-hours."]}}